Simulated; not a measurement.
{"material": "amorphous Mg₀.₈Si₀.₂O₁.₂ on 4H-SiC", "family": "amorphous insulators on GaN and silicon carbide", "design": {"channel": "4H-SiC", "host": "Mg", "guest": "Si", "share": 0.2, "nitrogen": 0}, "what": "one periodic stack of amorphous Mg₀.₈Si₀.₂O₁.₂ and 4H-SiC(0001), with two interfaces", "formula": "Mg44C120H24O78Si131", "method": "Quenched from the melt with the learned potential PET-MAD, and partly relaxed in r²SCAN with the channel's inner planes held. The barriers use this stack's line-up, HSE06 edges for the channel, and dielectric-dependent PBE0 edges for the vibrating glass. The channel is two mirrored halves, whose backs are capped with hydrogen and face each other across a gap.", "check_against_measurements": {"summary": "Barriers for holes were compared with 18 photoemission values from three groups, mostly of simple oxides on GaN. A change of insulator within one group's values was 0.63 eV off, against 1.03 eV for predicting no change, but among the metal oxides alone it was hardly better than predicting no change. Barriers for electrons failed the same check (1.6 eV off, no better than no change), and oxynitrides, the interface's own dipole and the other properties are unchecked.", "properties": {"barrier for holes": {"bar": "missed, with an error in a change of 0.63 eV, where 0.5 was allowed and predicting no change gives 1.03", "least_change_taken_as_resolved": "0.65 eV"}}, "failed": {"barrier for electrons": "an error in a change of 1.63 eV, against a bar of 0.50 and 1.60 for predicting no change"}}, "known_limit": "Against 12 measured cases on GaN and SiC, ten of this method's conduction edges were within about 0.8 eV, as often high as low. MgO's was about 3 eV too low, and that of an oxide of Al and Ti 1.5 eV too high. So a change in the barrier for electrons between insulators was no better than predicting none.", "caveats": ["By our own rule, a cell is partly crystallised if its cations' strongest Bragg peak is over half a perfect crystal's. Glassy ones have 0.15 to 0.4 of it, and some lie between.", "The hybrid's gaps of these glasses can miss those of real films by about 2 eV either way. Silica's is 9.9 eV against a measured 8.9 (Afanas'ev and Stesmans, 2000), and MgO's barriers on GaN are 2.3 eV for holes and 0.1 for electrons, against a measured 1.2 and 2.8 (Supardan and colleagues, 2019)."], "why_null": "On GaN, this method put the conduction edge about 3 eV too low for MgO, and 1.5 eV too high for an oxide of Al and Ti, so it gives no barrier for electrons for insulators like those.", "quench_ps": 13.8, "partly_crystallised": false, "strongest_bragg_peak_of_the_cations": 0.179, "barriers_ev": {"electrons": null, "holes": 3.25}, "r2scan_gap_at_one_k_point_ev": 2.608, "largest_force_left_ev_angstrom": 0.07, "structure_from_learned_potential": {"lattice_angstrom": [[9.228, 5.328, 0.0], [-9.228, 5.328, 0.0], [0.0, 0.0, 45.406]], "sites_fractional": [["Si", 0.0011, 0.503, 0.6039], ["Si", 0.1666, 0.8348, 0.6034], ["Si", 0.0071, 0.01, 0.6045], ["Si", 0.1652, 0.3358, 0.6028], ["Si", 0.3303, 0.6686, 0.6052], ["Si", 0.3379, 0.1639, 0.6023], ["Si", 0.4998, 0.4973, 0.6021], ["Si", 0.6633, 0.823, 0.6053], ["Si", 0.4995, 0.9958, 0.6037], ["Si", 0.6689, 0.3338, 0.6038], ["Si", 0.8389, 0.6729, 0.6032], ["Si", 0.8291, 0.1662, 0.6041], ["C", 0.1659, 0.6675, 0.5896], ["C", 0.3343, 0.9975, 0.589], ["C", 0.171, 0.1712, 0.59], ["C", 0.3323, 0.5014, 0.5906], ["C", 0.5012, 0.8295, 0.5904], ["C", 0.5012, 0.3322, 0.5894], ["C", 0.6678, 0.6646, 0.5894], ["C", 0.8324, 0.9974, 0.5925], ["C", 0.6649, 0.1654, 0.5894], ["C", 0.8354, 0.503, 0.5899], ["C", 0.003, 0.8418, 0.5899], ["C", 0.9981, 0.3336, 0.5899], ["Si", 0.1666, 0.6668, 0.5482], ["Si", 0.3336, 0.9993, 0.5479], ["Si", 0.1672, 0.1671, 0.5479], ["Si", 0.3328, 0.5006, 0.5483], ["Si", 0.5003, 0.8324, 0.5486], ["Si", 0.5005, 0.333, 0.5479], ["Si", 0.6669, 0.6666, 0.548], ["Si", 0.8326, 0.9988, 0.5489], ["Si", 0.6663, 0.1665, 0.5482], ["Si", 0.8338, 0.5005, 0.5483], ["Si", 0.0006, 0.8353, 0.5482], ["Si", 0.9994, 0.3337, 0.5482], ["C", 0.1667, 0.5, 0.5343], ["C", 0.3333, 0.8333, 0.5343], ["C", 0.1667, 1.0, 0.5343], ["C", 0.3333, 0.3333, 0.5343], ["C", 0.5, 0.6667, 0.5343], ["C", 0.5, 0.1667, 0.5343], ["C", 0.6667, 0.5, 0.5343], ["C", 0.8333, 0.8333, 0.5343], ["C", 0.6667, 1.0, 0.5343], ["C", 0.8333, 0.3333, 0.5343], ["C", 0.0, 0.6667, 0.5343], ["C", 0.0, 0.1667, 0.5343], ["Si", 0.1667, 0.5, 0.4926], ["Si", 0.3333, 0.8333, 0.4926], ["Si", 0.1667, 1.0, 0.4926], ["Si", 0.3333, 0.3333, 0.4926], ["Si", 0.5, 0.6667, 0.4926], ["Si", 0.5, 0.1667, 0.4926], ["Si", 0.6667, 0.5, 0.4926], ["Si", 0.8333, 0.8333, 0.4926], ["Si", 0.6667, 1.0, 0.4926], ["Si", 0.8333, 0.3333, 0.4926], ["Si", 0.0, 0.6667, 0.4926], ["Si", 0.0, 0.1667, 0.4926], ["C", 0.1667, 0.6667, 0.4787], ["C", 0.3333, 0.0, 0.4787], ["C", 0.1667, 0.1667, 0.4787], ["C", 0.3333, 0.5, 0.4787], ["C", 0.5, 0.8333, 0.4787], ["C", 0.5, 0.3333, 0.4787], ["C", 0.6667, 0.6667, 0.4787], ["C", 0.8333, 0.0, 0.4787], ["C", 0.6667, 0.1667, 0.4787], ["C", 0.8333, 0.5, 0.4787], ["C", 0.0, 0.8333, 0.4787], ["C", 0.0, 0.3333, 0.4787], ["Si", 0.1667, 0.6667, 0.4372], ["Si", 0.3333, 0.0, 0.4372], ["Si", 0.1667, 0.1667, 0.4372], ["Si", 0.3333, 0.5, 0.4372], ["Si", 0.5, 0.8333, 0.4372], ["Si", 0.5, 0.3333, 0.4372], ["Si", 0.6667, 0.6667, 0.4372], ["Si", 0.8333, 0.0, 0.4372], ["Si", 0.6667, 0.1667, 0.4372], ["Si", 0.8333, 0.5, 0.4372], ["Si", 0.0, 0.8333, 0.4372], ["Si", 0.0, 0.3333, 0.4372], ["C", 1.0, 0.5, 0.4234], ["C", 0.1667, 0.8333, 0.4234], ["C", 0.0, 0.0, 0.4234], ["C", 0.1667, 0.3333, 0.4234], ["C", 0.3333, 0.6667, 0.4234], ["C", 0.3333, 0.1667, 0.4234], ["C", 0.5, 0.5, 0.4234], ["C", 0.6667, 0.8333, 0.4234], ["C", 0.5, 1.0, 0.4234], ["C", 0.6667, 0.3333, 0.4234], ["C", 0.8333, 0.6667, 0.4234], ["C", 0.8333, 0.1667, 0.4234], ["Si", 1.0, 0.5, 0.3817], ["Si", 0.1667, 0.8333, 0.3817], ["Si", 0.0, 0.0, 0.3817], ["Si", 0.1667, 0.3333, 0.3817], ["Si", 0.3333, 0.6667, 0.3817], ["Si", 0.3333, 0.1667, 0.3817], ["Si", 0.5, 0.5, 0.3817], ["Si", 0.6667, 0.8333, 0.3817], ["Si", 0.5, 1.0, 0.3817], ["Si", 0.6667, 0.3333, 0.3817], ["Si", 0.8333, 0.6667, 0.3817], ["Si", 0.8333, 0.1667, 0.3817], ["C", 0.1667, 0.6667, 0.3678], ["C", 0.3333, 0.0, 0.3678], ["C", 0.1667, 0.1667, 0.3678], ["C", 0.3333, 0.5, 0.3678], ["C", 0.5, 0.8333, 0.3678], ["C", 0.5, 0.3333, 0.3678], ["C", 0.6667, 0.6667, 0.3678], ["C", 0.8333, 0.0, 0.3678], ["C", 0.6667, 0.1667, 0.3678], ["C", 0.8333, 0.5, 0.3678], ["C", 0.0, 0.8333, 0.3678], ["C", 0.0, 0.3333, 0.3678], ["H", 0.1667, 0.6667, 0.3443], ["H", 0.3333, 0.0, 0.3443], ["H", 0.1667, 0.1667, 0.3443], ["H", 0.3333, 0.5, 0.3443], ["H", 0.5, 0.8333, 0.3443], ["H", 0.5, 0.3333, 0.3443], ["H", 0.6667, 0.6667, 0.3443], ["H", 0.8333, 0.0, 0.3443], ["H", 0.6667, 0.1667, 0.3443], ["H", 0.8333, 0.5, 0.3443], ["H", 0.0, 0.8333, 0.3443], ["H", 0.0, 0.3333, 0.3443], ["Si", 0.0024, 0.5039, 0.9992], ["Si", 0.1666, 0.8417, 0.9984], ["Si", 0.999, 0.0027, 0.0006], ["Si", 0.1706, 0.3374, 0.0013], ["Si", 0.3354, 0.6723, 0.9979], ["Si", 0.3371, 0.1716, 0.0011], ["Si", 0.5027, 0.5018, 0.9989], ["Si", 0.6647, 0.8304, 0.0004], ["Si", 0.5023, 0.004, 0.9988], ["Si", 0.6717, 0.3346, 0.0005], ["Si", 0.8312, 0.6652, 0.9995], ["Si", 0.8379, 0.1683, 0.9994], ["C", 0.1678, 0.6721, 0.012], ["C", 0.3349, 0.0024, 0.0134], ["C", 0.1672, 0.1678, 0.0143], ["C", 0.3374, 0.5058, 0.0131], ["C", 0.5002, 0.8362, 0.0133], ["C", 0.5046, 0.3372, 0.014], ["C", 0.667, 0.6661, 0.0141], ["C", 0.8328, 0.0009, 0.0137], ["C", 0.6705, 0.167, 0.0134], ["C", 0.8369, 0.5025, 0.0138], ["C", 0.9987, 0.8353, 0.013], ["C", 0.0013, 0.3367, 0.0135], ["Si", 0.167, 0.6679, 0.0547], ["Si", 0.3335, 0.9998, 0.0552], ["Si", 0.1666, 0.1665, 0.0558], ["Si", 0.3347, 0.5017, 0.0551], ["Si", 0.4996, 0.8337, 0.055], ["Si", 0.501, 0.3345, 0.0555], ["Si", 0.6663, 0.666, 0.0554], ["Si", 0.833, 0.0003, 0.0555], ["Si", 0.6674, 0.1663, 0.0553], ["Si", 0.8341, 0.5005, 0.0554], ["Si", 0.9998, 0.8336, 0.0552], ["Si", 0.9996, 0.3339, 0.0554], ["C", 0.1667, 0.5, 0.0692], ["C", 0.3333, 0.8333, 0.0692], ["C", 0.1667, 1.0, 0.0692], ["C", 0.3333, 0.3333, 0.0692], ["C", 0.5, 0.6667, 0.0692], ["C", 0.5, 0.1667, 0.0692], ["C", 0.6667, 0.5, 0.0692], ["C", 0.8333, 0.8333, 0.0692], ["C", 0.6667, 1.0, 0.0692], ["C", 0.8333, 0.3333, 0.0692], ["C", 0.0, 0.6667, 0.0692], ["C", 0.0, 0.1667, 0.0692], ["Si", 0.1667, 0.5, 0.1109], ["Si", 0.3333, 0.8333, 0.1109], ["Si", 0.1667, 1.0, 0.1109], ["Si", 0.3333, 0.3333, 0.1109], ["Si", 0.5, 0.6667, 0.1109], ["Si", 0.5, 0.1667, 0.1109], ["Si", 0.6667, 0.5, 0.1109], ["Si", 0.8333, 0.8333, 0.1109], ["Si", 0.6667, 1.0, 0.1109], ["Si", 0.8333, 0.3333, 0.1109], ["Si", 0.0, 0.6667, 0.1109], ["Si", 0.0, 0.1667, 0.1109], ["C", 0.1667, 0.6667, 0.1248], ["C", 0.3333, 0.0, 0.1248], ["C", 0.1667, 0.1667, 0.1248], ["C", 0.3333, 0.5, 0.1248], ["C", 0.5, 0.8333, 0.1248], ["C", 0.5, 0.3333, 0.1248], ["C", 0.6667, 0.6667, 0.1248], ["C", 0.8333, 0.0, 0.1248], ["C", 0.6667, 0.1667, 0.1248], ["C", 0.8333, 0.5, 0.1248], ["C", 0.0, 0.8333, 0.1248], ["C", 0.0, 0.3333, 0.1248], ["Si", 0.1667, 0.6667, 0.1664], ["Si", 0.3333, 0.0, 0.1664], ["Si", 0.1667, 0.1667, 0.1664], ["Si", 0.3333, 0.5, 0.1664], ["Si", 0.5, 0.8333, 0.1664], ["Si", 0.5, 0.3333, 0.1664], ["Si", 0.6667, 0.6667, 0.1664], ["Si", 0.8333, 0.0, 0.1664], ["Si", 0.6667, 0.1667, 0.1664], ["Si", 0.8333, 0.5, 0.1664], ["Si", 0.0, 0.8333, 0.1664], ["Si", 0.0, 0.3333, 0.1664], ["C", 1.0, 0.5, 0.1801], ["C", 0.1667, 0.8333, 0.1801], ["C", 0.0, 0.0, 0.1801], ["C", 0.1667, 0.3333, 0.1801], ["C", 0.3333, 0.6667, 0.1801], ["C", 0.3333, 0.1667, 0.1801], ["C", 0.5, 0.5, 0.1801], ["C", 0.6667, 0.8333, 0.1801], ["C", 0.5, 1.0, 0.1801], ["C", 0.6667, 0.3333, 0.1801], ["C", 0.8333, 0.6667, 0.1801], ["C", 0.8333, 0.1667, 0.1801], ["Si", 1.0, 0.5, 0.2218], ["Si", 0.1667, 0.8333, 0.2218], ["Si", 0.0, 0.0, 0.2218], ["Si", 0.1667, 0.3333, 0.2218], ["Si", 0.3333, 0.6667, 0.2218], ["Si", 0.3333, 0.1667, 0.2218], ["Si", 0.5, 0.5, 0.2218], ["Si", 0.6667, 0.8333, 0.2218], ["Si", 0.5, 1.0, 0.2218], ["Si", 0.6667, 0.3333, 0.2218], ["Si", 0.8333, 0.6667, 0.2218], ["Si", 0.8333, 0.1667, 0.2218], ["C", 0.1667, 0.6667, 0.2357], ["C", 0.3333, 0.0, 0.2357], ["C", 0.1667, 0.1667, 0.2357], ["C", 0.3333, 0.5, 0.2357], ["C", 0.5, 0.8333, 0.2357], ["C", 0.5, 0.3333, 0.2357], ["C", 0.6667, 0.6667, 0.2357], ["C", 0.8333, 0.0, 0.2357], ["C", 0.6667, 0.1667, 0.2357], ["C", 0.8333, 0.5, 0.2357], ["C", 0.0, 0.8333, 0.2357], ["C", 0.0, 0.3333, 0.2357], ["H", 0.1667, 0.6667, 0.2593], ["H", 0.3333, 0.0, 0.2593], ["H", 0.1667, 0.1667, 0.2593], ["H", 0.3333, 0.5, 0.2593], ["H", 0.5, 0.8333, 0.2593], ["H", 0.5, 0.3333, 0.2593], ["H", 0.6667, 0.6667, 0.2593], ["H", 0.8333, 0.0, 0.2593], ["H", 0.6667, 0.1667, 0.2593], ["H", 0.8333, 0.5, 0.2593], ["H", 0.0, 0.8333, 0.2593], ["H", 0.0, 0.3333, 0.2593], ["O", 0.1822, 0.8821, 0.8042], ["Mg", 0.3428, 0.8467, 0.879], ["O", 0.1518, 0.8305, 0.7443], ["O", 0.6594, 0.8196, 0.965], ["O", 0.6008, 0.4671, 0.7898], ["O", 0.989, 0.007, 0.9635], ["Si", 0.1366, 0.896, 0.9274], ["O", 0.8512, 0.4932, 0.8989], ["Si", 0.2478, 0.2343, 0.7657], ["O", 0.2945, 0.6234, 0.8007], ["O", 0.0399, 0.1856, 0.9182], ["O", 0.0028, 0.5068, 0.6407], ["Mg", 0.0896, 0.9571, 0.7236], ["O", 0.487, 0.6366, 0.6864], ["Mg", 0.7808, 0.9651, 0.707], ["O", 0.5485, 0.357, 0.9179], ["O", 0.9289, 0.561, 0.8044], ["Mg", 0.9805, 0.7406, 0.7822], ["O", 0.1579, 0.8548, 0.962], ["Mg", 0.7453, 0.5437, 0.8227], ["Mg", 0.2526, 0.4805, 0.8811], ["Si", 0.3327, 0.1351, 0.6731], ["O", 0.7346, 0.1777, 0.8643], ["Mg", 0.6429, 0.7196, 0.8694], ["O", 0.907, 0.1556, 0.8041], ["Mg", 0.5663, 0.2754, 0.7746], ["O", 0.5057, 0.5016, 0.9625], ["Mg", 0.4158, 0.3963, 0.8306], ["Mg", 0.2967, 0.5302, 0.7647], ["Mg", 0.97, 0.4873, 0.7226], ["O", 0.0271, 0.4134, 0.8394], ["Mg", 0.9685, 0.6951, 0.8842], ["Mg", 0.0443, 0.3585, 0.94], ["O", 0.7509, 0.982, 0.7509], ["O", 0.3689, 0.0136, 0.8497], ["Mg", 0.4175, 0.45, 0.7078], ["O", 0.5026, 0.4974, 0.6381], ["Si", 0.1988, 0.9251, 0.839], ["O", 0.5045, 0.6098, 0.836], ["O", 0.3511, 0.1638, 0.7681], ["O", 0.2801, 0.2603, 0.6805], ["Mg", 0.6492, 0.1508, 0.661], ["O", 0.8514, 0.6889, 0.6389], ["O", 0.7898, 0.9566, 0.9203], ["Si", 0.1178, 0.1993, 0.6634], ["O", 0.3256, 0.6824, 0.8549], ["O", 0.483, 0.1667, 0.688], ["Mg", 0.9042, 0.0027, 0.7789], ["O", 0.2667, 0.3583, 0.7402], ["O", 0.0039, 0.5033, 0.962], ["Mg", 0.4824, 0.8212, 0.6668], ["O", 0.1232, 0.7648, 0.8544], ["O", 0.3373, 0.4147, 0.9144], ["Mg", 0.5637, 0.8319, 0.7681], ["Mg", 0.5734, 0.1884, 0.8439], ["O", 0.6051, 0.1814, 0.7419], ["O", 0.1547, 0.8335, 0.6388], ["Mg", 0.051, 0.2558, 0.7316], ["O", 0.6194, 0.6205, 0.9088], ["O", 0.5564, 0.4251, 0.7338], ["O", 0.0366, 0.0443, 0.6432], ["Mg", 0.7281, 0.0463, 0.8284], ["O", 0.6464, 0.784, 0.6426], ["Mg", 0.8326, 0.682, 0.7096], ["O", 0.886, 0.8387, 0.7988], ["Mg", 0.7791, 0.7723, 0.9365], ["O", 0.1854, 0.5936, 0.7361], ["O", 0.681, 0.3286, 0.965], ["O", 0.5424, 0.8586, 0.8115], ["O", 0.1057, 0.0018, 0.8495], ["Si", 0.5926, 0.6257, 0.6619], ["O", 0.822, 0.6527, 0.9637], ["Mg", 0.1746, 0.6451, 0.9356], ["O", 0.1714, 0.3358, 0.9661], ["O", 0.8243, 0.1692, 0.6397], ["Si", 0.4983, 0.4743, 0.9269], ["Mg", 0.3142, 0.9642, 0.773], ["Mg", 0.5051, 0.1877, 0.9439], ["Mg", 0.756, 0.1644, 0.7622], ["Mg", 0.8967, 0.8713, 0.8402], ["O", 0.6792, 0.5636, 0.6818], ["O", 0.1987, 0.8023, 0.9105], ["O", 0.9077, 0.8831, 0.7013], ["O", 0.3403, 0.152, 0.638], ["O", 0.942, 0.3314, 0.7511], ["O", 0.1956, 0.9984, 0.6874], ["Mg", 0.9498, 0.3289, 0.6638], ["Mg", 0.7035, 0.0084, 0.8881], ["O", 0.6783, 0.3343, 0.6393], ["O", 0.7586, 0.9208, 0.8564], ["O", 0.2369, 0.3172, 0.8567], ["O", 0.6728, 0.2084, 0.8022], ["O", 0.7985, 0.6698, 0.8585], ["Mg", 0.9209, 0.3761, 0.8775], ["Mg", 0.2296, 0.2291, 0.9402], ["O", 0.5061, 0.0136, 0.9626], ["O", 0.58, 0.3737, 0.8462], ["O", 0.1025, 0.4811, 0.9055], ["O", 0.0865, 0.1026, 0.7534], ["Mg", 0.5183, 0.8529, 0.9425], ["O", 0.345, 0.1821, 0.9657], ["Mg", 0.1644, 0.6925, 0.664], ["O", 0.6325, 0.9918, 0.6901], ["Mg", 0.6382, 0.323, 0.711], ["O", 0.2212, 0.0639, 0.916], ["O", 0.5008, 0.9864, 0.6391], ["O", 0.8645, 0.1699, 0.9617], ["Mg", 0.5016, 0.015, 0.7153], ["O", 0.4054, 0.8672, 0.7502], ["O", 0.0147, 0.2078, 0.6892], ["Mg", 0.1622, 0.1442, 0.882], ["Mg", 0.0133, 0.8562, 0.6637], ["Si", 0.6243, 0.5555, 0.7589], ["O", 0.3156, 0.8122, 0.6969], ["Si", 0.2545, 0.7651, 0.7301], ["Mg", 0.8908, 0.3566, 0.8052], ["Si", 0.9145, 0.0722, 0.9407], ["O", 0.5235, 0.633, 0.7582], ["O", 0.2535, 0.3196, 0.7956], ["O", 0.9691, 0.8198, 0.9164], ["Mg", 0.6707, 0.4698, 0.8835], ["Mg", 0.8223, 0.4918, 0.9421], ["Mg", 0.8268, 0.5126, 0.6613], ["Si", 0.4237, 0.6994, 0.8256], ["O", 0.7973, 0.6493, 0.7511], ["Mg", 0.0948, 0.2808, 0.8256], ["O", 0.1447, 0.3263, 0.64], ["O", 0.9886, 0.6507, 0.6932], ["Mg", 0.1255, 0.6186, 0.8271], ["O", 0.82, 0.3585, 0.6916], ["O", 0.3371, 0.6869, 0.9618], ["O", 0.3206, 0.6768, 0.6408], ["O", 0.5103, 0.8792, 0.9008]]}, "structure_after_r2scan": {"lattice_angstrom": [[9.228, 5.328, 0.0], [-9.228, 5.328, 0.0], [0.0, 0.0, 45.406]], "sites_fractional": [["Si", 0.0001, 0.5014, 0.6039], ["Si", 0.1653, 0.8337, 0.6035], ["Si", 0.0058, 0.0085, 0.6044], ["Si", 0.1646, 0.3345, 0.6027], ["Si", 0.3294, 0.6675, 0.6051], ["Si", 0.3368, 0.1629, 0.6023], ["Si", 0.4987, 0.4964, 0.6023], ["Si", 0.6626, 0.8222, 0.6051], ["Si", 0.4985, 0.9951, 0.6037], ["Si", 0.6675, 0.3323, 0.6038], ["Si", 0.8373, 0.6711, 0.6032], ["Si", 0.8279, 0.1648, 0.6041], ["C", 0.165, 0.6665, 0.5897], ["C", 0.3332, 0.9967, 0.5891], ["C", 0.1702, 0.1699, 0.5901], ["C", 0.3317, 0.5003, 0.5906], ["C", 0.5005, 0.829, 0.5904], ["C", 0.5, 0.3313, 0.5895], ["C", 0.6667, 0.6635, 0.5894], ["C", 0.8317, 0.9965, 0.5925], ["C", 0.6641, 0.1644, 0.5894], ["C", 0.8342, 0.5016, 0.59], ["C", 0.0017, 0.8403, 0.5899], ["C", 0.9975, 0.3322, 0.59], ["Si", 0.1664, 0.6666, 0.5483], ["Si", 0.3335, 0.9991, 0.548], ["Si", 0.1672, 0.1669, 0.548], ["Si", 0.3327, 0.5003, 0.5484], ["Si", 0.5001, 0.8322, 0.5486], ["Si", 0.5003, 0.3327, 0.548], ["Si", 0.6667, 0.6663, 0.548], ["Si", 0.8325, 0.9985, 0.549], ["Si", 0.666, 0.1662, 0.5482], ["Si", 0.8335, 0.5002, 0.5484], ["Si", 0.0003, 0.8351, 0.5482], ["Si", 0.9992, 0.3335, 0.5483], ["C", 0.1667, 0.5, 0.5343], ["C", 0.3333, 0.8333, 0.5343], ["C", 0.1667, 1.0, 0.5343], ["C", 0.3333, 0.3333, 0.5343], ["C", 0.5, 0.6667, 0.5343], ["C", 0.5, 0.1667, 0.5343], ["C", 0.6667, 0.5, 0.5343], ["C", 0.8333, 0.8333, 0.5343], ["C", 0.6667, 1.0, 0.5343], ["C", 0.8333, 0.3333, 0.5343], ["C", 0.0, 0.6667, 0.5343], ["C", 0.0, 0.1667, 0.5343], ["Si", 0.1667, 0.5, 0.4926], ["Si", 0.3333, 0.8333, 0.4926], ["Si", 0.1667, 1.0, 0.4926], ["Si", 0.3333, 0.3333, 0.4926], ["Si", 0.5, 0.6667, 0.4926], ["Si", 0.5, 0.1667, 0.4926], ["Si", 0.6667, 0.5, 0.4926], ["Si", 0.8333, 0.8333, 0.4926], ["Si", 0.6667, 1.0, 0.4926], ["Si", 0.8333, 0.3333, 0.4926], ["Si", 0.0, 0.6667, 0.4926], ["Si", 0.0, 0.1667, 0.4926], ["C", 0.1667, 0.6667, 0.4787], ["C", 0.3333, 0.0, 0.4787], ["C", 0.1667, 0.1667, 0.4787], ["C", 0.3333, 0.5, 0.4787], ["C", 0.5, 0.8333, 0.4787], ["C", 0.5, 0.3333, 0.4787], ["C", 0.6667, 0.6667, 0.4787], ["C", 0.8333, 0.0, 0.4787], ["C", 0.6667, 0.1667, 0.4787], ["C", 0.8333, 0.5, 0.4787], ["C", 0.0, 0.8333, 0.4787], ["C", 0.0, 0.3333, 0.4787], ["Si", 0.1667, 0.6667, 0.4372], ["Si", 0.3333, 0.0, 0.4372], ["Si", 0.1667, 0.1667, 0.4372], ["Si", 0.3333, 0.5, 0.4372], ["Si", 0.5, 0.8333, 0.4372], ["Si", 0.5, 0.3333, 0.4372], ["Si", 0.6667, 0.6667, 0.4372], ["Si", 0.8333, 0.0, 0.4372], ["Si", 0.6667, 0.1667, 0.4372], ["Si", 0.8333, 0.5, 0.4372], ["Si", 0.0, 0.8333, 0.4372], ["Si", 0.0, 0.3333, 0.4372], ["C", 1.0, 0.5, 0.4234], ["C", 0.1667, 0.8333, 0.4234], ["C", 0.0, 0.0, 0.4234], ["C", 0.1667, 0.3333, 0.4234], ["C", 0.3333, 0.6667, 0.4234], ["C", 0.3333, 0.1667, 0.4234], ["C", 0.5, 0.5, 0.4234], ["C", 0.6667, 0.8333, 0.4234], ["C", 0.5, 1.0, 0.4234], ["C", 0.6667, 0.3333, 0.4234], ["C", 0.8333, 0.6667, 0.4234], ["C", 0.8333, 0.1667, 0.4234], ["Si", 1.0, 0.5, 0.3817], ["Si", 0.1667, 0.8333, 0.3817], ["Si", 0.0, 0.0, 0.3817], ["Si", 0.1667, 0.3333, 0.3817], ["Si", 0.3333, 0.6667, 0.3817], ["Si", 0.3333, 0.1667, 0.3817], ["Si", 0.5, 0.5, 0.3817], ["Si", 0.6667, 0.8333, 0.3817], ["Si", 0.5, 1.0, 0.3817], ["Si", 0.6667, 0.3333, 0.3817], ["Si", 0.8333, 0.6667, 0.3817], ["Si", 0.8333, 0.1667, 0.3817], ["C", 0.1667, 0.6667, 0.3678], ["C", 0.3333, 0.0, 0.3678], ["C", 0.1667, 0.1667, 0.3678], ["C", 0.3333, 0.5, 0.3678], ["C", 0.5, 0.8333, 0.3678], ["C", 0.5, 0.3333, 0.3678], ["C", 0.6667, 0.6667, 0.3678], ["C", 0.8333, 0.0, 0.3678], ["C", 0.6667, 0.1667, 0.3678], ["C", 0.8333, 0.5, 0.3678], ["C", 0.0, 0.8333, 0.3678], ["C", 0.0, 0.3333, 0.3678], ["H", 0.1667, 0.6667, 0.3443], ["H", 0.3333, 0.0, 0.3443], ["H", 0.1667, 0.1667, 0.3443], ["H", 0.3333, 0.5, 0.3443], ["H", 0.5, 0.8333, 0.3443], ["H", 0.5, 0.3333, 0.3443], ["H", 0.6667, 0.6667, 0.3443], ["H", 0.8333, 0.0, 0.3443], ["H", 0.6667, 0.1667, 0.3443], ["H", 0.8333, 0.5, 0.3443], ["H", 0.0, 0.8333, 0.3443], ["H", 0.0, 0.3333, 0.3443], ["Si", 0.0007, 0.5017, 0.9994], ["Si", 0.1648, 0.8395, 0.9986], ["Si", 0.9974, 0.0006, 0.0008], ["Si", 0.1694, 0.3354, 0.0012], ["Si", 0.3338, 0.67, 0.9982], ["Si", 0.3355, 0.1696, 0.0012], ["Si", 0.5011, 0.4998, 0.9991], ["Si", 0.6633, 0.8288, 0.0005], ["Si", 0.5007, 0.002, 0.9991], ["Si", 0.67, 0.3325, 0.0006], ["Si", 0.8297, 0.6632, 0.9996], ["Si", 0.8361, 0.1662, 0.9997], ["C", 0.1665, 0.6705, 0.0121], ["C", 0.3333, 0.0007, 0.0134], ["C", 0.1659, 0.1661, 0.0142], ["C", 0.3359, 0.5037, 0.0131], ["C", 0.4989, 0.8344, 0.0133], ["C", 0.5031, 0.3355, 0.0141], ["C", 0.6657, 0.6645, 0.0141], ["C", 0.8315, 0.9993, 0.0138], ["C", 0.6693, 0.1654, 0.0135], ["C", 0.8354, 0.5005, 0.0138], ["C", 0.9974, 0.8336, 0.013], ["C", 0.0002, 0.3347, 0.0134], ["Si", 0.1667, 0.6676, 0.0546], ["Si", 0.3332, 0.9995, 0.0551], ["Si", 0.1664, 0.1661, 0.0556], ["Si", 0.3345, 0.5013, 0.055], ["Si", 0.4994, 0.8333, 0.055], ["Si", 0.5009, 0.3342, 0.0554], ["Si", 0.6661, 0.6657, 0.0554], ["Si", 0.8327, 0.9999, 0.0555], ["Si", 0.6672, 0.1659, 0.0552], ["Si", 0.8337, 0.5001, 0.0553], ["Si", 0.9995, 0.8332, 0.0551], ["Si", 0.9994, 0.3335, 0.0553], ["C", 0.1667, 0.5, 0.0692], ["C", 0.3333, 0.8333, 0.0692], ["C", 0.1667, 1.0, 0.0692], ["C", 0.3333, 0.3333, 0.0692], ["C", 0.5, 0.6667, 0.0692], ["C", 0.5, 0.1667, 0.0692], ["C", 0.6667, 0.5, 0.0692], ["C", 0.8333, 0.8333, 0.0692], ["C", 0.6667, 1.0, 0.0692], ["C", 0.8333, 0.3333, 0.0692], ["C", 0.0, 0.6667, 0.0692], ["C", 0.0, 0.1667, 0.0692], ["Si", 0.1667, 0.5, 0.1109], ["Si", 0.3333, 0.8333, 0.1109], ["Si", 0.1667, 1.0, 0.1109], ["Si", 0.3333, 0.3333, 0.1109], ["Si", 0.5, 0.6667, 0.1109], ["Si", 0.5, 0.1667, 0.1109], ["Si", 0.6667, 0.5, 0.1109], ["Si", 0.8333, 0.8333, 0.1109], ["Si", 0.6667, 1.0, 0.1109], ["Si", 0.8333, 0.3333, 0.1109], ["Si", 0.0, 0.6667, 0.1109], ["Si", 0.0, 0.1667, 0.1109], ["C", 0.1667, 0.6667, 0.1248], ["C", 0.3333, 0.0, 0.1248], ["C", 0.1667, 0.1667, 0.1248], ["C", 0.3333, 0.5, 0.1248], ["C", 0.5, 0.8333, 0.1248], ["C", 0.5, 0.3333, 0.1248], ["C", 0.6667, 0.6667, 0.1248], ["C", 0.8333, 0.0, 0.1248], ["C", 0.6667, 0.1667, 0.1248], ["C", 0.8333, 0.5, 0.1248], ["C", 0.0, 0.8333, 0.1248], ["C", 0.0, 0.3333, 0.1248], ["Si", 0.1667, 0.6667, 0.1664], ["Si", 0.3333, 0.0, 0.1664], ["Si", 0.1667, 0.1667, 0.1664], ["Si", 0.3333, 0.5, 0.1664], ["Si", 0.5, 0.8333, 0.1664], ["Si", 0.5, 0.3333, 0.1664], ["Si", 0.6667, 0.6667, 0.1664], ["Si", 0.8333, 0.0, 0.1664], ["Si", 0.6667, 0.1667, 0.1664], ["Si", 0.8333, 0.5, 0.1664], ["Si", 0.0, 0.8333, 0.1664], ["Si", 0.0, 0.3333, 0.1664], ["C", 1.0, 0.5, 0.1801], ["C", 0.1667, 0.8333, 0.1801], ["C", 0.0, 0.0, 0.1801], ["C", 0.1667, 0.3333, 0.1801], ["C", 0.3333, 0.6667, 0.1801], ["C", 0.3333, 0.1667, 0.1801], ["C", 0.5, 0.5, 0.1801], ["C", 0.6667, 0.8333, 0.1801], ["C", 0.5, 1.0, 0.1801], ["C", 0.6667, 0.3333, 0.1801], ["C", 0.8333, 0.6667, 0.1801], ["C", 0.8333, 0.1667, 0.1801], ["Si", 1.0, 0.5, 0.2218], ["Si", 0.1667, 0.8333, 0.2218], ["Si", 0.0, 0.0, 0.2218], ["Si", 0.1667, 0.3333, 0.2218], ["Si", 0.3333, 0.6667, 0.2218], ["Si", 0.3333, 0.1667, 0.2218], ["Si", 0.5, 0.5, 0.2218], ["Si", 0.6667, 0.8333, 0.2218], ["Si", 0.5, 1.0, 0.2218], ["Si", 0.6667, 0.3333, 0.2218], ["Si", 0.8333, 0.6667, 0.2218], ["Si", 0.8333, 0.1667, 0.2218], ["C", 0.1667, 0.6667, 0.2357], ["C", 0.3333, 0.0, 0.2357], ["C", 0.1667, 0.1667, 0.2357], ["C", 0.3333, 0.5, 0.2357], ["C", 0.5, 0.8333, 0.2357], ["C", 0.5, 0.3333, 0.2357], ["C", 0.6667, 0.6667, 0.2357], ["C", 0.8333, 0.0, 0.2357], ["C", 0.6667, 0.1667, 0.2357], ["C", 0.8333, 0.5, 0.2357], ["C", 0.0, 0.8333, 0.2357], ["C", 0.0, 0.3333, 0.2357], ["H", 0.1667, 0.6667, 0.2593], ["H", 0.3333, 0.0, 0.2593], ["H", 0.1667, 0.1667, 0.2593], ["H", 0.3333, 0.5, 0.2593], ["H", 0.5, 0.8333, 0.2593], ["H", 0.5, 0.3333, 0.2593], ["H", 0.6667, 0.6667, 0.2593], ["H", 0.8333, 0.0, 0.2593], ["H", 0.6667, 0.1667, 0.2593], ["H", 0.8333, 0.5, 0.2593], ["H", 0.0, 0.8333, 0.2593], ["H", 0.0, 0.3333, 0.2593], ["O", 0.1712, 0.8717, 0.8041], ["Mg", 0.3326, 0.8349, 0.879], ["O", 0.1466, 0.8224, 0.7438], ["O", 0.6569, 0.8179, 0.9651], ["O", 0.5936, 0.4551, 0.7892], ["O", 0.9854, 0.0032, 0.9635], ["Si", 0.131, 0.8887, 0.9277], ["O", 0.8462, 0.4865, 0.8991], ["Si", 0.2405, 0.2234, 0.7661], ["O", 0.2835, 0.6069, 0.801], ["O", 0.0357, 0.1796, 0.9181], ["O", 0.001, 0.504, 0.6407], ["Mg", 0.0864, 0.9517, 0.7235], ["O", 0.4854, 0.635, 0.6865], ["Mg", 0.7724, 0.9538, 0.7075], ["O", 0.5458, 0.3515, 0.9182], ["O", 0.9179, 0.5483, 0.8052], ["Mg", 0.9686, 0.7273, 0.7828], ["O", 0.1544, 0.8508, 0.9622], ["Mg", 0.7348, 0.537, 0.8226], ["Mg", 0.2457, 0.4688, 0.8818], ["Si", 0.3304, 0.1313, 0.6731], ["O", 0.7269, 0.17, 0.8649], ["Mg", 0.6335, 0.7092, 0.8696], ["O", 0.8972, 0.1436, 0.8045], ["Mg", 0.5581, 0.2623, 0.7752], ["O", 0.5034, 0.498, 0.9627], ["Mg", 0.4037, 0.3812, 0.8316], ["Mg", 0.2911, 0.5249, 0.764], ["Mg", 0.9646, 0.4799, 0.7225], ["O", 0.0179, 0.4013, 0.8402], ["Mg", 0.9623, 0.6882, 0.8845], ["Mg", 0.0387, 0.3521, 0.9406], ["O", 0.7444, 0.972, 0.7511], ["O", 0.3596, 0.0034, 0.8494], ["Mg", 0.4133, 0.4464, 0.7077], ["O", 0.5012, 0.4963, 0.6383], ["Si", 0.1891, 0.9139, 0.839], ["O", 0.495, 0.5957, 0.8362], ["O", 0.3435, 0.1522, 0.7674], ["O", 0.2783, 0.2565, 0.6805], ["Mg", 0.648, 0.1485, 0.6611], ["O", 0.8495, 0.686, 0.6389], ["O", 0.7856, 0.9519, 0.9202], ["Si", 0.117, 0.1975, 0.6632], ["O", 0.3184, 0.6708, 0.8552], ["O", 0.4797, 0.1613, 0.688], ["Mg", 0.8963, 0.9912, 0.7793], ["O", 0.2615, 0.35, 0.7411], ["O", 0.0007, 0.4993, 0.9622], ["Mg", 0.4809, 0.8199, 0.6662], ["O", 0.1161, 0.7539, 0.8545], ["O", 0.3345, 0.4075, 0.9145], ["Mg", 0.5575, 0.8222, 0.7682], ["Mg", 0.5639, 0.1783, 0.8446], ["O", 0.6009, 0.173, 0.7423], ["O", 0.1524, 0.8312, 0.6389], ["Mg", 0.0457, 0.2487, 0.7317], ["O", 0.6146, 0.6149, 0.9092], ["O", 0.5497, 0.417, 0.733], ["O", 0.0353, 0.0426, 0.6434], ["Mg", 0.7165, 0.0347, 0.8284], ["O", 0.6448, 0.7825, 0.6426], ["Mg", 0.831, 0.677, 0.7097], ["O", 0.8728, 0.8244, 0.7991], ["Mg", 0.7741, 0.7671, 0.937], ["O", 0.1809, 0.5861, 0.7351], ["O", 0.679, 0.3249, 0.9651], ["O", 0.5318, 0.8442, 0.8115], ["O", 0.0949, 0.9886, 0.8499], ["Si", 0.591, 0.6246, 0.6618], ["O", 0.8194, 0.649, 0.9639], ["Mg", 0.1713, 0.6382, 0.936], ["O", 0.1689, 0.332, 0.966], ["O", 0.8225, 0.1673, 0.6398], ["Si", 0.4952, 0.4684, 0.9273], ["Mg", 0.3058, 0.952, 0.7733], ["Mg", 0.503, 0.1828, 0.9445], ["Mg", 0.7514, 0.1553, 0.7625], ["Mg", 0.8857, 0.8607, 0.8404], ["O", 0.6785, 0.5641, 0.6817], ["O", 0.1892, 0.7921, 0.9106], ["O", 0.9043, 0.8782, 0.7017], ["O", 0.3391, 0.1501, 0.6381], ["O", 0.9364, 0.3242, 0.7511], ["O", 0.193, 0.9944, 0.6874], ["Mg", 0.9485, 0.3264, 0.6635], ["Mg", 0.694, 0.9989, 0.8883], ["O", 0.6762, 0.3318, 0.6394], ["O", 0.7475, 0.9103, 0.8565], ["O", 0.2253, 0.3043, 0.8575], ["O", 0.6618, 0.1938, 0.803], ["O", 0.7901, 0.6603, 0.8588], ["Mg", 0.9153, 0.3682, 0.8783], ["Mg", 0.225, 0.2225, 0.9405], ["O", 0.5042, 0.0102, 0.9629], ["O", 0.5721, 0.3644, 0.8466], ["O", 0.097, 0.4727, 0.9059], ["O", 0.079, 0.0936, 0.7536], ["Mg", 0.5137, 0.8485, 0.9431], ["O", 0.3431, 0.179, 0.9657], ["Mg", 0.1627, 0.6897, 0.6634], ["O", 0.6295, 0.9876, 0.6904], ["Mg", 0.6336, 0.3144, 0.7116], ["O", 0.2166, 0.056, 0.9161], ["O", 0.4995, 0.9857, 0.6391], ["O", 0.8611, 0.1657, 0.9616], ["Mg", 0.4963, 0.0079, 0.7152], ["O", 0.3988, 0.8572, 0.7502], ["O", 0.0161, 0.2087, 0.6891], ["Mg", 0.1521, 0.1315, 0.8826], ["Mg", 0.0096, 0.8525, 0.6635], ["Si", 0.6175, 0.5445, 0.7586], ["O", 0.3127, 0.8084, 0.6966], ["Si", 0.2492, 0.7581, 0.7295], ["Mg", 0.8782, 0.3436, 0.8069], ["Si", 0.9102, 0.0671, 0.9407], ["O", 0.5184, 0.6243, 0.758], ["O", 0.2433, 0.3005, 0.7969], ["O", 0.9634, 0.8139, 0.9166], ["Mg", 0.6659, 0.4627, 0.8836], ["Mg", 0.8196, 0.4883, 0.9426], ["Mg", 0.8236, 0.509, 0.6611], ["Si", 0.4141, 0.6851, 0.8257], ["O", 0.7913, 0.6368, 0.751], ["Mg", 0.0853, 0.2689, 0.826], ["O", 0.1444, 0.3245, 0.6399], ["O", 0.9861, 0.6451, 0.6932], ["Mg", 0.1162, 0.6056, 0.8275], ["O", 0.8153, 0.3522, 0.6916], ["O", 0.3345, 0.6833, 0.962], ["O", 0.3194, 0.6748, 0.6407], ["O", 0.5005, 0.8724, 0.9013]]}, "definitions": "The barrier for holes is the channel's valence edge less the insulator's, and that for electrons is the insulator's conduction edge less the channel's. By our own rule, the glass's valence edge passes over one filled level for every 20 anions, which in oxides usually puts it 0.2 to 0.7 eV under the highest, and with nitrogen can put it further. Its conduction edge passes over up to as many empty levels that are spread over fewer than ten atoms.", "run_times": ["r²SCAN and HSE06 on the channel's crystal (8 atoms): 8 s on 16 vCPUs (Intel Xeon).", "melt, quench and vibrations of the glass with PET-MAD, 6 runs (132 atoms): 2,830 to 3,625 s each on 4 vCPUs (AMD EPYC).", "r²SCAN relaxation of the glass in the DFT code, 6 runs (132 atoms): 139 to 285 s each on 16 vCPUs (AMD EPYC, Intel Xeon).", "levels of the glass in the DFT code, once with HSE06 and twice with dielectric-dependent PBE0, 6 runs (132 atoms): 309 to 537 s each on 16 vCPUs (AMD EPYC, Intel Xeon).", "melt and quench of the insulator on the channel with PET-MAD, 10 runs (301 atoms): 630 to 2,177 s each on 16 vCPUs (AMD EPYC, Intel Xeon).", "r²SCAN relaxation of the stack in the DFT code, 10 runs (397 atoms): 172 to 303 s each on 16 vCPUs (AMD EPYC, Intel Xeon)."]}